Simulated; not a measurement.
{"formula": "CaB2C2", "space_group": "I4/mcm", "property": "shifts of the vibrations at Γ with pressure", "method": {"name": "harmonic modes at Γ, from force constants by perturbation theory in r²SCAN, in cells with 2% less and more volume, with the shape and atoms relaxed", "program": "The DFT code, with our own scripts for the modes and their slopes", "known_error": "In our tests on 14 insulators without moments, half of 62 measured slopes, all under 10 cm⁻¹ per GPa, were met within 0.4, and nine in ten within 1.1."}, "notes": ["A Grüneisen parameter is −d ln ν/d ln V, and a slope is that times the frequency over the bulk modulus, both at zero pressure and 0 K.", "Polar modes are taken at their transverse frequencies.", "In our tests, two codes' Grüneisen parameters differed by up to 0.15 for lines above 170 cm⁻¹, and mostly by up to 0.4 for those from 90 to 150, and none under 90 was compared."], "values": {"highest_mode_slope_cm-1_per_GPa": 7.2, "highest_mode_gruneisen_parameter": 0.62, "least_gruneisen_parameter_of_modes_from_50_cm-1": -0.09, "modes": [{"frequency_cm-1": 210, "symmetry": "Eg", "allowed_in": "Raman", "gruneisen_parameter": 1.07, "slope_cm-1_per_GPa": 2.0, "kinetic_energy_and_motion": "Ca 96%"}, {"frequency_cm-1": 222, "symmetry": "A2g", "allowed_in": "neither Raman nor infrared", "gruneisen_parameter": 2.53, "slope_cm-1_per_GPa": 5.0, "kinetic_energy_and_motion": "Ca 99%"}, {"frequency_cm-1": 252, "symmetry": "A2u", "allowed_in": "infrared", "gruneisen_parameter": 2.63, "slope_cm-1_per_GPa": 5.9, "kinetic_energy_and_motion": "Ca 53%, C 32%, B 16%"}, {"frequency_cm-1": 262, "symmetry": "Eu", "allowed_in": "infrared", "gruneisen_parameter": 2.28, "slope_cm-1_per_GPa": 5.4, "kinetic_energy_and_motion": "Ca 53%, C 25%, B 22%"}, {"frequency_cm-1": 263, "symmetry": "B1u", "allowed_in": "neither Raman nor infrared", "gruneisen_parameter": 0.84, "slope_cm-1_per_GPa": 2.0, "kinetic_energy_and_motion": "C 82%, B 18%"}, {"frequency_cm-1": 334, "symmetry": "Eg", "allowed_in": "Raman", "gruneisen_parameter": 0.85, "slope_cm-1_per_GPa": 2.6, "kinetic_energy_and_motion": "C 88%"}, {"frequency_cm-1": 344, "symmetry": "B1g", "allowed_in": "Raman", "gruneisen_parameter": 0.9, "slope_cm-1_per_GPa": 2.8, "kinetic_energy_and_motion": "C 64%, B 36%"}, {"frequency_cm-1": 612, "symmetry": "Eg", "allowed_in": "Raman", "gruneisen_parameter": 0.1, "slope_cm-1_per_GPa": 0.5, "kinetic_energy_and_motion": "B 87%"}, {"frequency_cm-1": 660, "symmetry": "A1g", "allowed_in": "Raman", "gruneisen_parameter": 0.03, "slope_cm-1_per_GPa": 0.2, "kinetic_energy_and_motion": "B 59%, C 41%"}, {"frequency_cm-1": 705, "symmetry": "B1u", "allowed_in": "neither Raman nor infrared", "gruneisen_parameter": 0.09, "slope_cm-1_per_GPa": 0.6, "kinetic_energy_and_motion": "B 82%, C 18%"}, {"frequency_cm-1": 731, "symmetry": "A2u", "allowed_in": "infrared", "gruneisen_parameter": -0.09, "slope_cm-1_per_GPa": -0.6, "kinetic_energy_and_motion": "B 59%, C 40%"}, {"frequency_cm-1": 809, "symmetry": "A2g", "allowed_in": "neither Raman nor infrared", "gruneisen_parameter": 0.37, "slope_cm-1_per_GPa": 2.7, "kinetic_energy_and_motion": "B 71%, C 28%"}, {"frequency_cm-1": 816, "symmetry": "Eu", "allowed_in": "infrared", "gruneisen_parameter": 0.45, "slope_cm-1_per_GPa": 3.3, "kinetic_energy_and_motion": "C 65%, B 35%"}, {"frequency_cm-1": 872, "symmetry": "A2g", "allowed_in": "neither Raman nor infrared", "gruneisen_parameter": 0.74, "slope_cm-1_per_GPa": 5.8, "kinetic_energy_and_motion": "C 72%, B 28%; stretches B–C"}, {"frequency_cm-1": 898, "symmetry": "B1g", "allowed_in": "Raman", "gruneisen_parameter": 0.66, "slope_cm-1_per_GPa": 5.3, "kinetic_energy_and_motion": "B 64%, C 36%; stretches B–C"}, {"frequency_cm-1": 957, "symmetry": "Eu", "allowed_in": "infrared", "gruneisen_parameter": 0.67, "slope_cm-1_per_GPa": 5.7, "kinetic_energy_and_motion": "B 73%, C 27%; stretches B–C"}, {"frequency_cm-1": 967, "symmetry": "B2g", "allowed_in": "Raman", "gruneisen_parameter": 0.64, "slope_cm-1_per_GPa": 5.5, "kinetic_energy_and_motion": "B 74%, C 26%; stretches B–C"}, {"frequency_cm-1": 1118, "symmetry": "Eu", "allowed_in": "infrared", "gruneisen_parameter": 0.62, "slope_cm-1_per_GPa": 6.2, "kinetic_energy_and_motion": "C 55%, B 45%; stretches B–C"}, {"frequency_cm-1": 1191, "symmetry": "B2g", "allowed_in": "Raman", "gruneisen_parameter": 0.41, "slope_cm-1_per_GPa": 4.3, "kinetic_energy_and_motion": "C 74%, B 26%; stretches B–C"}, {"frequency_cm-1": 1296, "symmetry": "A1g", "allowed_in": "Raman", "gruneisen_parameter": 0.62, "slope_cm-1_per_GPa": 7.2, "kinetic_energy_and_motion": "C 59%, B 41%; stretches B–C"}], "bulk_modulus_GPa": 112, "percent_change_of_axes_for_1_percent_of_volume": {"a": 0.15, "c": 0.7}}, "structure": {"cell": {"a": 5.346, "c": 7.391}, "sites": [["Ca", "4a", 0, 0, 0.25], ["B", "8h", 0.1385, 0.6385, 0], ["C", "8h", 0.3404, 0.8404, 0]], "relaxed_in": "r²SCAN", "starting_structure": "a calculated one from the Materials Project"}, "ground_state": {"method": "r²SCAN", "program": "dft", "energy_above_hull_meV_per_atom": 0, "magnetic_order": "none"}, "notes_on_the_results": {"notes": ["A separate calculation of its harmonic spectrum, by frozen waves, found no imaginary mode at its own wavevectors.", "The remaining notes are on the crystal's structure and ground state.", "At its size, the gap in r²SCAN is typically 20 to 40% too narrow, by our tests, and can be under half the real one."]}, "run_times": {"this_property": ["r²SCAN relaxation in a fixed cell, 5 runs (10 atoms, 7×7×7 k-mesh): from 8 s (2 steps) to 11 s (4 steps) on 4 vCPUs (AMD EPYC), summing to 45 s.", "r²SCAN DFPT Γ-point phonons with their ground state, 3 runs (10 atoms, 192 k-points): 9 to 13 s each on 16 vCPUs (AMD EPYC), summing to 34 s.", "Together these used 12 vCPU-minutes."]}}